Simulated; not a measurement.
{"formula": "BaHoFe4O7", "space_group": "P1", "property": "relaxed structure and formation energy", "method": {"name": "r²SCAN+U (U = 2.5 eV on Fe)", "program": "our DFT code", "known_error": "On oxides and halides with a U in our tests, it missed measured formation enthalpies by 0.03 eV per atom and volumes by 1% on average. Its competing phases and elements may have used one too. Put on one zero, their energies agreed within 0.13 meV per atom in nine of ten, but about one magnetic run in fifty ended in another state."}, "notes": ["A learned potential took the relaxation's first steps, and DFT finished it. No distortion of lower symmetry was looked for, except any that an order of spins or orbitals brings, so the crystal may be unstable against one.", "The hull is built from a list of measured and predicted phases of these elements, in the same method. Most of those were relaxed by a learned potential and then loosely by DFT, which in a few left the potential's cell as it was.", "The energies of the metals with a U, and of O₂, F₂ and Cl₂, each have a shift that is fitted to measured formation enthalpies.", "A label such as Fe1 counts that element's sites, in the structure's order.", "The formation energy is relative to bcc Ba, hcp Ho (taken without spin, though weak 5d moments would lower that metal by about 20 meV per atom in r²SCAN with 4f frozen), Fe's fitted energy and O₂'s fitted energy.", "Ho is calculated as trivalent, with its 4f electrons held in the core, so their moment and levels are left out. Its PAW file is pslibrary's, regenerated with an added f projector that was set by agreement with VASP.", "Holding 4f in the core leaves false steps in formation energy from one lanthanide to the next. In our tests against measurement, and relative to La₂O₃, the sesquioxides in plain r²SCAN are bound too weakly by 0.4 eV for each Pr, 0.25 for Nd and 0.1 for Sm, and too strongly by up to 0.1 for Tb to Er and 0.2 for Tm. Gd's and Lu's, with 4f in the valence, are 0.15 and 0.2 too weak on that scale. The steps are smaller in alloys. The energy above the hull mostly cancels these steps. A frozen 4f shell overstates the lanthanides' contraction. In our r²SCAN tests against measured cells, insulators' volumes were typically 2% too large with Pr or Nd and 1 to 2% too small with Dy to Tm, against 0.5% too large with Y, La or Lu.", "In our tests on oxides, the gap in r²SCAN with a U missed measured ones by 0.5 eV on average, and was about as often too wide as too narrow.", "r²SCAN+U can choose the wrong magnetic order, or give one to a crystal that really has none.", "With a U, an order of the d orbitals can distort a crystal far more than it really does."], "caution": "Some of these results are doubtful; see the notes after them.", "values": {"formation_energy_eV_per_atom": -2.242, "energy_above_hull_meV_per_atom": 47, "band_gap_eV": 1.33, "gap_is_direct": false, "least_direct_gap_eV": 1.69, "density_g_per_cm3": 5.9, "volume_Å3_per_atom": 13.8, "magnetic_order_without_4f_moments": "ferrimagnetic", "kind_of_order_is_decided_in_this_method": false, "net_moment_without_4f_moments_μB_per_formula_unit": 1.0, "dimensions_of_bonding": 3, "is_polar": true, "nearest_neighbours_Å": {"Fe–O": 1.89, "Ho–O": 2.23, "Ba–O": 2.7}, "neighbours": {"Ba": "8 O at 2.70 to 3.35 Å [3 more O at 3.56 to 3.65 Å]", "Ho": "6 O at 2.23 to 2.30 Å [HoO₆ octahedron, angles 82 to 97°]", "Fe1 and Fe2": "4 O at 1.92 to 2.07 Å and 1 Fe at 2.92 Å [FeO₄ tetrahedron, angles 98 to 132°]", "Fe3": "4 O (1 at 1.95, 1 at 2.00 and 2 at 2.04 Å) [FeO₄ tetrahedron, angles 103 to 122°]", "Fe4": "4 O (1 at 1.89, 2 at 1.90 and 1 at 1.92 Å) [FeO₄ tetrahedron, angles 103 to 116°]", "O1, O4, O5 and O7": "2 Fe at 1.89 to 2.04 Å, 1 Ho at 2.24 to 2.28 Å and 1 Ba at 2.70 to 2.83 Å", "O2": "2 Fe at 1.96 and 2.04 Å, 1 Ho at 2.23 Å and 2 Ba at 2.81 and 3.35 Å", "O3": "4 Fe at 1.92 to 2.06 Å", "O6": "2 Fe at 1.90 and 2.07 Å (99° apart), 1 Ho at 2.30 Å and 2 Ba at 3.01 and 3.30 Å"}, "shortest_distances_of_other_pairs_Å": {"Ho–Fe": 3.45, "Ba–Fe": 3.5, "Ba–Ho": 3.79}, "lowest_mixture_of_other_formulas": [{"formula": "BaFe2O4", "space_group": "Cmc2_1", "share_of_atoms": 0.538, "formation_energy_eV_per_atom": -2.172, "structure_is_from": "the Materials Project"}, {"formula": "HoFeO3", "space_group": "Pnma", "share_of_atoms": 0.385, "formation_energy_eV_per_atom": -2.911, "structure_is_from": "the Materials Project"}, {"formula": "Fe", "share_of_atoms": 0.077}], "energy_above_that_mixture_meV_per_atom": 47}, "structure": {"cell": {"a": 6.155, "b": 6.308, "c": 6.315, "alpha": 118.41, "beta": 118.27, "gamma": 91.66}, "sites": [["Ba", "1a", 0, 0, 0], ["Ho", "1a", 0.7381, 0.2415, 0.5003], ["Fe", "1a", 0.3498, 0.6381, 0.7592], ["Fe", "1a", 0.3797, 0.6104, 0.3001], ["Fe", "1a", 0.3857, 0.1307, 0.7508], ["Fe", "1a", 0.8723, 0.6403, 0.2528], ["O", "1a", 0.4196, 0.4151, 0.4699], ["O", "1a", 0.4662, 0.011, 0.0197], ["O", "1a", 0.4977, 0.5099, 0.0188], ["O", "1a", 0.5569, 0.9714, 0.5512], ["O", "1a", 0.959, 0.5595, 0.5286], ["O", "1a", 0.982, 0.4746, 0.9975], ["O", "1a", 0.9972, 0.999, 0.4343]], "relaxed_in": "r²SCAN+U (U = 2.5 eV on Fe)", "before_relaxation": {"source": "a calculated one from the Materials Project", "space_group": "I-4", "cell": {"a": 6.339, "c": 9.315}, "sites": [["Ba", "2a", 0, 0, 0], ["Ho", "2c", 0, 0.5, 0.25], ["Fe", "8g", 0.0282, 0.2596, 0.63], ["O", "2b", 0, 0, 0.5], ["O", "4f", 0, 0.5, 0.0054], ["O", "8g", 0.199, 0.2027, 0.2266]]}}, "notes_on_the_results": {"notes": ["The crystal's relaxation began in space group I-4 with 13 atoms in the primitive cell, and didn't keep that symmetry.", "Through its 8 O, Ba shares edges with 4 Ho and 4 Fe, and corners with 4 Ba and 8 Fe. Through its 6 O, Ho shares edges with 4 Ba, and corners with 12 Fe. Through its 4 O, each Fe shares an edge with 1 Ba, and corners with 2 Ba, 3 Ho and 6 Fe (Fe–O–Fe 97 to 114°).", "Another structure of this formula, one from the Materials Project in space group P2_1, lies 6 meV per atom below the crystal. That structure has a formation energy of −2.248 eV per atom and 13.8 Å³ per atom, and is listed with 26 atoms in its primitive cell. On its own mesh of k-points, that structure's gap is 1.7 eV in r²SCAN+U (a full calculation may find another magnetic order, and a gap that differs by about 1 eV). The Materials Project or the COD lists a sample in that space group.", "The lowest calculated mixture of competing phases rests on the fitted energy of Fe, with which that metal's compounds are usually off by 0.1 eV for each of its atoms, and seldom by over 0.3. Alloys and other metal-rich compounds of Fe are left out in r²SCAN+U, and one of them might lower the mixture.", "The magnetic order is undecided, since the lowest states are too close to rank with confidence.", "Occupations of the d shells' natural orbitals, out of 1 for each spin, with U = 2.5 eV on Fe: Fe3, majority 1.00, 0.99 × 2, 0.98 × 2 and minority 0.98, 0.13, 0.09, 0.07, 0.05; Fe4, majority 1.00 × 2, 0.99 × 3 and minority 0.27, 0.22, 0.21, 0.12, 0.11; Fe1, majority 1.00, 0.99 × 2, 0.98, 0.97 and minority 0.97, 0.15, 0.09, 0.07, 0.06; Fe2, majority 1.00 × 2, 0.99 × 2, 0.98 and minority 0.93, 0.13, 0.12, 0.07, 0.06.", "The electrons with a U may settle in several states, and this is the lowest that a search found in this cell. The orbitals with a U have less symmetry than the starting structure, and the atoms were free to follow.", "The band gap runs from the top of the valence bands at the zone-boundary point k = (0, 0, 0.5) in the majority spin to the bottom of the conduction bands at a point near k = (−0.34, 0.13, 0.19) in the other. The least direct gap within one spin lies at a point near k = (0.11, 0, −0.11). Here k is in the reciprocal axes of the conventional cell."]}, "run_times": {"relaxation_and_ground_state": ["The learned potential PET-OMat, first guess at the structure, which DFT may not use (13 atoms): 10 s on 4 vCPUs (AMD EPYC).", "Our DFT code, r²SCAN+U single point, 6 runs (spin-polarised): from 52 s (13 atoms, 4×4×4 k-mesh) to 3.6 min (26 atoms, 24 k-points, light settings) on 4 vCPUs (AMD EPYC), summing to 11 min.", "Our DFT code, r²SCAN+U search for the lowest filling of the orbitals, 4 runs (spin-polarised, light settings): from 82 s (13 atoms, 16 k-points) to 3.6 min (13 atoms, 3×3×3 k-mesh) on 4 vCPUs (AMD EPYC), summing to 10 min.", "Our DFT code, r²SCAN+U single point, 15 runs: from 14 s (13 atoms, 48 k-points, light settings) to 54 s (26 atoms, 24 k-points, spin-polarised, light settings) on 4 vCPUs (AMD EPYC), summing to 9.1 min.", "Our DFT code, r²SCAN+U single point, 19 runs (spin-polarised): from 12 s (26 atoms, 18 k-points, light settings) to 1.8 min (26 atoms, 108 k-points) on 16 vCPUs (AMD EPYC), summing to 10 min.", "Our DFT code, r²SCAN+U relaxation, 9 runs (spin-polarised): from 21 s (13 atoms, 48 k-points, 6 steps) to 2.3 min (26 atoms, 72 k-points, 11 steps) on 16 vCPUs (AMD EPYC), summing to 11 min.", "Our DFT code, r²SCAN+U relaxation (13 atoms, 5×5×5 k-mesh, spin-polarised, 25 steps): 22 min on 16 vCPUs (AMD EPYC).", "Our DFT code, r²SCAN+U single point with band energies, 3 runs (13 atoms, 6×6×6 k-mesh, spin-polarised): from 33 s (bands at 15 k-points) to 62 s (bands at 229 k-points) on 16 vCPUs (AMD EPYC), summing to 2.2 min.", "Together these used 14 vCPU-hours."]}}